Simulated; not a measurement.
{"series": "Capture at the levels of S_As–v_As in zinc-blende GaAs", "what_changes": "the charge", "about": "These values are gathered from the members' own records, and the series may have further members that aren't given here. A pair of members is compared in the methods that have both. The methods disagree on it if two put it in opposite orders, each by more than any stated margin, and it's otherwise too close to tell if one is within that margin. Signs are counted likewise. A percentage is null where the mean size is within the margin. Agreement between methods doesn't show that they're right.", "quantities": [{"quantity": "the level above the valence band, in eV", "methods_and_checks": ["DFT, in supercells of 120 to 224 sites, with the screened hybrid HSE06, r²SCAN with 1/ε∞ of exact exchange (DD-r²SCAN), the middle-range hybrid HISS and plain r²SCAN. Each has its own band edges and its own curves, along the line between the two charges' minima. A small v is a vacancy. HSE06's levels passed their lab check, missing 55 measured ones, mostly in Si, Ge and GaN, by 0.13 eV on average (10% of the gap), while HISS's and r²SCAN's failed it. HSE06's differences within a host missed by 0.14 eV, nearly their own mean size, its only three in oxides were about 0.4 eV too shallow, and no gate oxide or silicon nitride was checked."], "members": [{"member": "(+2/+1)", "note": "+1 is never the stable charge. Its own record has further notes.", "HSE06": 0.57, "DD-r²SCAN": 0.51, "r²SCAN": 0.3}, {"member": "(+1/0)", "note": "+1 is never the stable charge. Its own record has further notes.", "HSE06": 0.35, "HISS": 0.61, "r²SCAN": 0.18}]}, {"quantity": "the mean of the two charges' relaxation energies, in eV", "methods_and_checks": ["DFT, in supercells of 120 to 224 sites, with the screened hybrid HSE06, r²SCAN with 1/ε∞ of exact exchange (DD-r²SCAN), the middle-range hybrid HISS and plain r²SCAN. Each has its own band edges and its own curves, along the line between the two charges' minima. A small v is a vacancy. These missed their lab check: 20 in HSE06, mostly in GaN, were too large by 0.17 eV on average (53% of their mean), as an offset and not a factor, though changes within a host were good to 28%."], "members": [{"member": "(+2/+1)", "note": "+1 is never the stable charge. Its own record has further notes."}, {"member": "(+1/0)", "note": "+1 is never the stable charge. Its own record has further notes. HSE06's, DD-r²SCAN's, HISS's and r²SCAN's rest on an extended curve."}]}, {"quantity": "the classical barrier to capturing a hole, in eV, where the level is in the gap and the curves give one under 2.5", "methods_and_checks": ["DFT, in supercells of 120 to 224 sites, with the screened hybrid HSE06, r²SCAN with 1/ε∞ of exact exchange (DD-r²SCAN), the middle-range hybrid HISS and plain r²SCAN. Each has its own band edges and its own curves, along the line between the two charges' minima. A small v is a vacancy. These missed their lab check: half of 16 in HSE06 were 0.12 to 2.3 eV where the measured activation energy is under 0.09, so a high one doesn't show that the real capture is slow."], "members": [{"member": "(+2/+1)", "note": "+1 is never the stable charge. Its own record has further notes.", "HSE06": 0.0, "DD-r²SCAN": 0.01, "r²SCAN": 0.07}, {"member": "(+1/0)", "note": "+1 is never the stable charge. Its own record has further notes. DD-r²SCAN's and HISS's rest on an extended curve.", "HSE06": 0.02, "DD-r²SCAN": 0.01, "HISS": 0.0, "r²SCAN": 0.05}], "agreement": {"margin": 0.03, "all methods": {"on_each_member's_sign": {"agree": 0, "disagree": 0}, "on_each_pair's_order": {"agree": 0, "disagree": 0}}, "DD-r²SCAN against HSE06": {"on_each_member's_sign": {"agree": 0, "disagree": 0}, "on_each_pair's_order": {"agree": 0, "disagree": 0}, "mean_difference": 0.0, "mean_absolute_difference_as_percent_of_the_mean_size": null, "mean_absolute_difference_in_changes_between_members_as_percent_of_their_mean_size": null}, "r²SCAN against HSE06": {"on_each_member's_sign": {"agree": 0, "disagree": 0}, "on_each_pair's_order": {"agree": 0, "disagree": 0}, "mean_difference": 0.05, "mean_absolute_difference_as_percent_of_the_mean_size": null, "mean_absolute_difference_in_changes_between_members_as_percent_of_their_mean_size": null}}}]}